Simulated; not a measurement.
{"formula": "Ca3Bi2Te6", "space_group": "R-3m", "property": "phonon spectrum", "method": {"name": "harmonic phonons by finite displacements in r²SCAN+rVV10", "program": "The DFT code for the forces and phonopy 4.13 for the interpolation, with our own scripts for the force constants and sums", "known_error": "In our tests of r²SCAN on insulators without moments, the highest optical frequency at Γ, without any longitudinal shift, was typically 1.3% from the measured one (91 crystals) and the entropy at 298 K 1.2% (62), with nine in ten within about 6 and 4%, but one soft polar mode was 30% too low."}, "notes": ["The force constants are from frozen waves at 4 distinct wavevectors, on a superlattice that is at least 8 Å across.", "The LO–TO splitting is from Born charges and ε∞ found by perturbation theory with r²SCAN.", "The optical frequencies at Γ are without the shift of the longitudinal modes.", "The sums over the modes are given whether or not the crystal survives to each temperature, and leave out anharmonicity and thermal expansion.", "An instability between the calculated wavevectors could be missed, as could a weak one to a uniform strain.", "The Debye temperature is that of a Debye spectrum with the same mean frequency, and can lie far from the usual one, which rests on the sound waves.", "The dispersion's lines are in the reciprocal axes of the conventional cell, and run from Γ up to the wave that doubles the primitive cell. A point with * is interpolated, which is least sure for the lowest branches, and can make a real mode imaginary. At ζ = 0 the longitudinal modes have their shift for that direction. On a superlattice under 10 Å across, a low mode with * can be off by half or more, as one was in our test of HfVGe.", "Wavevectors q are in the reciprocal axes of the conventional cell.", "The vibrations are calculated without spin–orbit coupling, which can shift them with such heavy atoms.", "The remaining notes are on the crystal's structure and ground state.", "The ground state's two gaps alone don't show whether spin–orbit coupling has inverted the bands.", "Without spin–orbit coupling, the gap in r²SCAN+rVV10 of a compound of Pb, Bi or Po can be far wider than the real one, as it is in PbTe and Bi₂Te₃.", "With spin–orbit coupling a gap in r²SCAN+rVV10 is usually too narrow, unless the bands are inverted, so it needn't be nearer the real one than the gap without."], "caution": "Some of these results are doubtful; see the notes after them.", "values": {"has_imaginary_modes": false, "highest_frequency_cm-1": 229, "optical_frequencies_at_gamma_cm-1": [22, 22, 33, 37, 37, 56, 59, 59, 72, 72, 86, 86, 90, 103, 103, 108, 108, 108, 117, 142, 147, 152, 152, 159, 159, 165, 165, 188, 224, 228], "highest_longitudinal_frequency_at_gamma_cm-1": 229, "frequencies_at_zone_boundary_cm-1": {"q = (0, 0, 3/2)": [13, 13, 17, 17, 17, 25, 38, 38, 57, 57, 59, 76, 76, 84, 84, 90, 104, 104, 108, 108, 111, 117, 146, 146, 152, 152, 159, 159, 165, 165, 224, 224, 229], "q = (1/2, 0, 1/2)": [42, 42, 44, 45, 60, 61, 62, 69, 71, 77, 80, 84, 88, 92, 93, 95, 97, 98, 102, 103, 109, 114, 126, 128, 153, 155, 162, 166, 169, 173, 180, 192, 215], "q = (0, 1/2, 1)": [42, 43, 44, 44, 59, 61, 63, 68, 71, 79, 80, 84, 86, 92, 93, 94, 96, 98, 102, 105, 107, 114, 126, 128, 153, 155, 162, 166, 169, 173, 180, 192, 215]}, "dispersion_cm-1": {"(ζ, 0, 0)": {"ζ = 0": [0, 0, 0, 22, 22, 33, 37, 41, 57, 59, 59, 72, 86, 86, 86, 91, 103, 108, 108, 108, 116, 117, 142, 147, 152, 152, 159, 159, 165, 188, 190, 224, 228], "ζ = 3/4*": [35, 38, 39, 40, 50, 52, 55, 62, 63, 72, 77, 82, 87, 87, 94, 97, 101, 103, 106, 108, 117, 122, 131, 135, 147, 156, 160, 168, 171, 177, 184, 196, 207], "ζ = 3/2": [42, 43, 44, 44, 59, 61, 63, 68, 71, 79, 80, 84, 86, 92, 93, 94, 96, 98, 102, 105, 107, 114, 126, 128, 153, 155, 162, 166, 169, 173, 180, 192, 215]}, "(ζ, ζ, 0)": {"ζ = 0": [0, 0, 0, 22, 22, 33, 37, 41, 57, 59, 59, 72, 86, 86, 86, 91, 103, 108, 108, 108, 116, 117, 142, 147, 152, 152, 159, 159, 165, 188, 190, 224, 228], "ζ = 1/3*": [43, 45, 50, 50, 66, 66, 71, 71, 78, 79, 79, 89, 89, 92, 92, 100, 100, 101, 101, 103, 103, 106, 117, 117, 156, 160, 160, 176, 176, 176, 187, 189, 189], "ζ = 1/2": [42, 43, 44, 44, 59, 61, 63, 68, 71, 79, 80, 84, 86, 92, 93, 94, 96, 98, 102, 105, 107, 114, 126, 128, 153, 155, 162, 166, 169, 173, 180, 192, 215]}, "(0, 0, ζ)": {"ζ = 0": [0, 0, 0, 22, 22, 33, 37, 37, 57, 59, 59, 72, 72, 86, 86, 91, 103, 103, 108, 108, 110, 117, 146, 147, 152, 152, 159, 159, 165, 165, 224, 224, 229], "ζ = 3/4*": [8, 8, 10, 20, 20, 30, 37, 37, 58, 58, 58, 74, 74, 85, 85, 90, 104, 104, 108, 108, 111, 117, 146, 147, 152, 152, 159, 159, 165, 165, 224, 224, 229], "ζ = 3/2": [13, 13, 17, 17, 17, 25, 38, 38, 57, 57, 59, 76, 76, 84, 84, 90, 104, 104, 108, 108, 111, 117, 146, 146, 152, 152, 159, 159, 165, 165, 224, 224, 229]}}, "density_of_states": {"bin_width_cm-1": 20, "percent_of_modes": [0, 4, 14, 14, 18, 16, 6, 7, 12, 6, 3, 0]}, "mean_frequency_cm-1": 107, "mean_frequency_by_element_cm-1": {"Ca": 162, "Bi": 70, "Te": 92}, "debye_temperature_of_the_mean_frequency_K": 205, "widest_gap_cm-1": 0, "zero_point_energy_meV_per_atom": 19.9, "vibrational_free_energy_meV_per_atom": {"50 K": 18, "100 K": 11, "200 K": -18, "298 K": -59, "600 K": -228, "1000 K": -513}, "vibrational_entropy_J_per_K_mol_atoms": {"50 K": 8.0, "100 K": 19.7, "200 K": 35.0, "298 K": 44.6, "600 K": 61.8, "1000 K": 74.5}, "isochoric_heat_capacity_J_per_K_mol_atoms": {"50 K": 12.8, "100 K": 20.2, "200 K": 23.5, "298 K": 24.3, "600 K": 24.8, "1000 K": 24.9}, "isochoric_specific_heat_at_298_K_J_per_g_K": 0.205, "mean_on_site_force_constant_N_per_m": {"Ca": 65, "Bi": 75, "Te": 71}, "rms_displacement_along_one_axis_at_298_K_Å": {"Ca": 0.108, "Bi": 0.117, "Te": 0.104}, "rms_displacement_along_one_axis_at_0_K_Å": {"Ca": 0.054, "Bi": 0.038, "Te": 0.041}, "rms_displacement_by_axis_at_298_K_Å": {"Ca": {"c": 0.111, "perpendicular to c": 0.106}, "Bi": {"c": 0.126, "perpendicular to c": 0.112}, "Te": {"c": 0.108, "perpendicular to c": 0.102}}}, "structure": {"cell": {"a": 4.446, "c": 64.549}, "sites": [["Ca", "3a", 0, 0, 0], ["Ca", "6c", 0, 0, 0.2762], ["Bi", "6c", 0, 0, 0.4509], ["Te", "6c", 0, 0, 0.0858], ["Te", "6c", 0, 0, 0.1899], ["Te", "6c", 0, 0, 0.3619]], "relaxed_in": "r²SCAN+rVV10", "starting_structure": "a calculated one, made by putting other elements into a structure from the Materials Project or the Crystallography Open Database and relaxing it with the learned potential PET-OMat"}, "ground_state": {"method": "r²SCAN+rVV10", "program": "dft", "energy_above_hull_meV_per_atom": 15, "magnetic_order": "none"}, "notes_on_the_results": {"notes": ["The zone's boundary is listed only where a wave doubles the cell. The softest mode there has 56% of its kinetic energy on Te and 34% on Bi, and moves the atoms mostly perpendicular to c.", "The spectrum has no gap wider than 6 cm⁻¹.", "The displacements are rough, since they rest on long waves that slide layers, chains or molecules past one another."]}, "run_times": {"this_property": ["r²SCAN+rVV10 single point (11 atoms, 128 k-points): 23 s on 4 vCPUs (AMD EPYC).", "r²SCAN+rVV10 single point, 42 runs: from 17 s (11 atoms, 128 k-points) to 64 s (22 atoms, 64 k-points) on 16 vCPUs, summing to 25 min.", "r²SCAN DFPT permittivity and Born charges with their ground state (11 atoms, 100 k-points, further k-points of its own for the field's response): 52 s on 16 vCPUs (AMD EPYC).", "phonopy, phonon spectrum and thermal properties from given force constants (11 atoms): 2 s on 4 vCPUs (AMD EPYC).", "phonopy, phonon density of states from given force constants (11 atoms): 2 s on 4 vCPUs (AMD EPYC).", "phonopy, phonon dispersion from given force constants (11 atoms): 1 s on 4 vCPUs (AMD EPYC).", "Together these used 7.0 vCPU-hours."]}}